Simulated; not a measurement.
{"formula": "CsHgGa2Br8", "space_group": "R-3", "property": "band gap", "method": {"name": "HSE06, without phonons or spin–orbit coupling, but for the values that name the coupling", "program": "dft", "known_error": "We have no test on such magnets, and in our tests on 44 magnetic insulators of 3d metals HSE06 missed the measured gap by 0.7 eV on average."}, "notes": ["Whether the gap is direct is judged in the zone of the magnetic cell, which is twice as large as the crystal's primitive cell and folds its bands.", "That is with the moments along c, and is only an estimate, since a magnet's band edges may be other states in the two methods.", "The remaining notes are on the crystal's structure and ground state.", "r²SCAN+rVV10 can choose the wrong magnetic order, or give one to a crystal that really has none."], "values": {"band_gap_eV": 0.93, "gap_type": "indirect", "least_direct_gap_eV": 1.05, "band_gap_with_spin_orbit_eV": 0.93, "sizes_of_the_largest_moments_within_atomic_spheres_μB": {"Hg": 0.41}}, "structure": {"cell": {"a": 6.882, "c": 29.226}, "sites": [["Cs", "3a", 0, 0, 0], ["Hg", "3b", 0, 0, 0.5], ["Ga", "6c", 0, 0, 0.2538], ["Br", "6c", 0, 0, 0.3336], ["Br", "18f", -0.0057, 0.3658, 0.4392]], "relaxed_in": "r²SCAN+rVV10", "starting_structure": "a calculated one from the Alexandria database"}, "ground_state": {"method": "r²SCAN+rVV10", "program": "dft", "energy_above_hull_meV_per_atom": 73, "band_gap_eV": 0.43, "band_gap_with_spin_orbit_eV": 0.43, "magnetic_order": "antiferromagnetic"}, "notes_on_the_results": {"notes": ["Spin–orbit coupling doesn't change the gap in r²SCAN+rVV10 on this structure, and so is taken not to change HSE06's."]}, "run_times": {"this_property": ["HSE06 single point with band energies (24 atoms, 12 k-points, bands at 8 k-points, spin-polarised): 92 s on 32 vCPUs (Intel Xeon)."]}}